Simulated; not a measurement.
{"formula": "CrTi2O5", "space_group": "P-1", "property": "band gap", "method": {"name": "HSE06, without phonons or spin–orbit coupling", "program": "dft", "known_error": "In our tests on 44 magnetic insulators of 3d metals, HSE06 missed the measured gap, mostly an edge of absorption, by 0.7 eV on average, and was usually too wide."}, "notes": ["Whether the gap is direct is judged in the zone of the magnetic cell, which is twice as large as the crystal's primitive cell and folds its bands.", "HSE06 can hold up moments and open a false gap in a compound that is really a metal, as many with one d electron or a mixed valence are.", "The remaining notes are on the crystal's structure and ground state.", "r²SCAN+U can choose the wrong magnetic order, or give one to a crystal that really has none.", "With a U, an order of the d orbitals can distort a crystal far more than it really does."], "caution": "The crystal's structure or ground state is in some doubt; see the notes after the results.", "values": {"band_gap_eV": 1.62, "gap_type": "direct", "least_direct_gap_eV": 1.62, "sizes_of_the_largest_moments_within_atomic_spheres_μB": {"Cr": 2.46, "Ti": 0.64}}, "structure": {"cell": {"a": 5.026, "b": 5.701, "c": 7.045, "alpha": 70.37, "beta": 89.7, "gamma": 64.17}, "sites": [["Cr", "1a", 0, 0, 0], ["Cr", "1b", 0, 0, 0.5], ["Ti", "2i", 0.36, 0.2704, 0.2731], ["Ti", "2i", 0.3753, 0.2655, 0.7734], ["O", "2i", 0.0485, 0.6176, 0.1532], ["O", "2i", 0.1923, 0.008, 0.2483], ["O", "2i", 0.2553, 0.1692, 0.5427], ["O", "2i", 0.3463, 0.6326, 0.6559], ["O", "2i", 0.4126, 0.8533, 0.9346]], "relaxed_in": "r²SCAN+U (U = 1 eV on Cr and 1.4 eV on Ti)", "starting_structure": "a calculated one from the Materials Project"}, "ground_state": {"method": "r²SCAN+U", "program": "dft", "energy_above_hull_meV_per_atom": 0, "band_gap_eV": 0.81, "magnetic_order": "antiferromagnetic", "kind_of_order_is_decided_in_this_method": false}, "notes_on_the_results": {"notes": ["The remaining notes are on the crystal's structure and ground state.", "The crystal's relaxation began in space group C2/c with 16 atoms in the primitive cell, and didn't keep that symmetry.", "The lowest calculated mixture of competing phases rests on the fitted energy of Cr, with which that metal's compounds are usually off by 0.1 eV for each of its atoms, and seldom by over 0.3. Alloys and other metal-rich compounds of Cr are left out in r²SCAN+U, and one of them might lower the mixture.", "Against the structure on which the magnetic orders were first compared, the lowest one's relaxation strains the crystal by up to 1.0% and shifts atoms by up to 0.09 Å."]}, "run_times": {"this_property": ["HSE06 single point with band energies (32 atoms, 24 k-points, bands at 5 k-points, spin-polarised): 11 min on 16 vCPUs (AMD EPYC)."]}}